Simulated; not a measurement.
{"formula": "LaTaO4", "space_group": "Pbca", "property": "refractive index and optical absorption", "method": {"name": "r²SCAN by independent particles, moved to HSE06's gap, without excitons, local fields, phonons or spin–orbit coupling", "program": "dft", "known_error": "In our tests on 54 crystals with direct gaps over 1.2 eV, it missed the refractive index measured below the gap by 3% on average, while Abbe numbers were about a quarter too high, and absorption near the edge was often only half the measured."}, "notes": ["r²SCAN misplaces the f levels of La, so the transitions from or to them are unreliable.", "The onsets share the error of HSE06's gap. In our tests on 35 oxides of early transition metals to which it gave over 4 eV, HSE06's gap was always wider than the measured one, mostly an edge of absorption, by 1.0 eV on average.", "The remaining notes are on the crystal's structure and ground state.", "A real form can lie above another if it is made at high pressure or temperature. DFT can also misrank two forms, as r²SCAN puts rutile above anatase, and hcp Co above bcc.", "In a wide-gap oxide of Ti, V, Nb, Ta, Mo or W, the gap in r²SCAN is typically 0 to 15% below the measured edge of absorption, by our tests."], "values": {"refractive_index_at_long_wavelengths": 2.1, "electronic_permittivity": 4.4, "refractive_index_at_589_nm": 2.15, "refractive_index_at_589_nm_by_polarisation": {"along a": 2.12, "along b": 2.17, "along c": 2.15}, "birefringence_at_long_wavelengths": 0.043, "birefringence_at_589_nm": 0.05, "abbe_number": 32, "onset_of_direct_absorption_at_1_per_μm_eV": 4.93, "onset_above_band_gap_eV": 0.73, "onset_of_direct_absorption_at_10_per_μm_eV": 5.17, "direct_absorption_at_589_nm_per_μm": 0, "efficiency_of_an_ideal_solar_cell_0.5_μm_thick_by_direct_absorption_percent": 0.0}, "measured": ["Measured on LaTaO4 (monoclinic P21/c): electronic permittivity 4.63 (ceramic, 300 K, infrared reflectivity fit)."], "structure": {"cell": {"a": 7.523, "b": 7.962, "c": 11.1}, "sites": [["La", "8c", 0.247, 0.1275, 0.0262], ["Ta", "8c", 0.0003, 0.6156, 0.7503], ["O", "8c", 0.0021, 0.1265, 0.2472], ["O", "8c", 0.07, 0.122, 0.5801], ["O", "8c", 0.0685, 0.6266, 0.5793], ["O", "8c", 0.2499, 0.126, 0.8067]], "relaxed_in": "r²SCAN", "starting_structure": "a calculated one from the Materials Project"}, "ground_state": {"method": "r²SCAN", "program": "dft", "energy_above_hull_meV_per_atom": 19, "magnetic_order": "none"}, "notes_on_the_results": {"notes": ["Every transition is moved up by 0.96 eV, which makes the least direct gap 4.20 eV, as in HSE06. That is also its band gap.", "The transition across r²SCAN's least direct gap, at Γ, is weak: its Kane energy 2|p|²/m is 0.03 eV, as a mean over polarisations (0.00 along a, 0.09 along b and 0.00 along c). That is summed over the 2 transitions within about 0.03 eV of the lowest. The first transition at that point whose mean Kane energy is 1 eV or more lies 0.88 eV higher.", "Direct absorption that is under 1 per μm, but can still matter in a thick piece, begins at the least direct gap of 4.20 eV.", "Some polarisation reaches 1 per μm at 4.89 eV, and at 5.48 eV all of them do, a spread of 0.59 eV. By axis, it is first reached at 4.89 eV along a, 4.91 eV along b and 5.48 eV along c.", "Up to 11 eV, the mean ε₂, smoothed, has peaks of 6.5 at 6.7 eV and 5.8 at 9.8 eV.", "The remaining notes are on the crystal's structure and ground state.", "The crystal's structure is within 0.1 Å of space group Pbcm.", "The crystal lies 19 meV per atom above another structure of this formula, a measured one (COD 1528966) in space group P2_1/c."]}, "run_times": {"this_property": ["HSE06 single point (48 atoms, 8 k-points): 28 s on 16 vCPUs (AMD EPYC).", "r²SCAN single point with independent-particle optics, 2 runs (48 atoms, 24 k-points): 42 s (1 k-point for the optics, 211 empty bands) and 18 min (278 empty bands) on 16 vCPUs.", "Together these used 5.2 vCPU-hours."]}}